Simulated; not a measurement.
{"formula": "NiZnSb2", "space_group": "P-3m1", "property": "orbital make-up of the electronic states", "method": {"name": "r²SCAN, with Löwdin's projections of the states", "program": "our DFT code", "known_error": "In our tests on 61 crystals, our DFT code and VASP agreed within 0.05 eV on a centre and 1 point on a share nine times in ten, but another choice of orbitals often changes a share by 10 to 60% of itself, and typically moves a centre by 0.1 eV, or by 0.3 for an early metal's d and 0.7 for a metal's p."}, "notes": ["Our DFT code projects the states on free atoms' orbitals, made orthogonal by Löwdin's method, and our own script averages over energy, so counts and shares are approximate.", "A shell's centre is the mean energy of the middle 80% of its filled states, over all its element's atoms, and its marks are the means around their 10% and 90% points. Its count includes its share of the bonds, so a formally empty shell has one too.", "In our tests against measurement (in arXiv:1505.05245 and arXiv:2007.11150), r²SCAN put the d states of Zn and Cd 1.6 to 3.2 eV too high.", "Energies are from the Fermi level, and states are counted down to −12 eV, or −17 for Zn 3d, Sb 5s and Sb 5p. A shell may have gaps between its marks, so its centre is a mean and needn't be a level. Weight in a distant band can pull a mark far out, and the centre too.", "Densities of states are of both spins, and are converged to about 5%, except beside narrow peaks and in dips. Those at the Fermi level are averaged over about 0.1 eV, so beside a steep edge they take in its tail.", "The rest of the states lies in shells that aren't named, such as most elements' outer s, or in no orbital, as between the atoms. Most metals' empty p shells aren't projected on, so their neighbours' counts and shares take in part of that weight.", "These states are calculated without spin–orbit coupling, which would split Sb 5p."], "values": {"filled_shells": {"Ni 3d": {"electrons_per_atom": 8.9, "centre_eV": -2.52, "lower_mark_eV": -3.9, "upper_mark_eV": -1.4}, "Zn 3d": {"electrons_per_atom": 10.0, "centre_eV": -7.96, "lower_mark_eV": -8.1, "upper_mark_eV": -7.7}, "Sb 5s": {"electrons_per_atom": 1.8, "centre_eV": -9.82, "lower_mark_eV": -12.1, "upper_mark_eV": -4.0}, "Sb 5p": {"electrons_per_atom": 3.6, "centre_eV": -3.88, "lower_mark_eV": -7.6, "upper_mark_eV": -1.1}}, "states_at_the_fermi_level_per_eV_per_atom": 0.38, "mean_states_per_eV_per_atom_in_ranges_from_the_fermi_level": {"−1.5 to 0 eV": 0.4, "−0.3 to 0 eV": 0.3, "0 to 0.3 eV": 0.49, "0 to 1.5 eV": 0.45}, "shares_at_the_fermi_level_percent": {"Sb 5p": 47, "Ni 3d": 31, "Sb 5s": 7, "Zn 3d": 1, "the rest": 14}, "states_at_the_fermi_level_per_eV_per_atom_of_its_element": {"Ni 3d": 0.48, "Zn 3d": 0.008, "Sb 5s": 0.055, "Sb 5p": 0.36}}, "structure": {"cell": {"a": 4.221, "c": 5.098}, "sites": [["Ni", "1a", 0, 0, 0], ["Zn", "1b", 0, 0, 0.5], ["Sb", "2d", "1/3", "2/3", 0.2094]], "relaxed_in": "r²SCAN", "starting_structure": "a calculated one, made by putting other elements into a structure from the Materials Project or the Crystallography Open Database and relaxing it with the learned potential PET-OMat"}, "ground_state": {"method": "r²SCAN", "program": "our DFT code", "energy_above_hull_meV_per_atom": 67, "magnetic_order": "none"}, "notes_on_the_results": {"notes": ["Within 1.5 eV of the Fermi level the density of states, per eV and atom and averaged over about 0.1 eV, is highest (0.75) at the lower end of that range. Within 1.5 eV of the Fermi level it is lowest (0.18) at −0.35 eV."]}, "run_times": {"this_property": ["Our DFT code, r²SCAN single point with density of states (4 atoms, 700 k-points, 4,212-point k-mesh for the density of states): 25 s on 4 vCPUs (AMD EPYC)."]}}